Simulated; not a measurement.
{"formula": "ZrFePt2", "space_group": "P4/mmm", "property": "magnetic ground state among collinear orders", "method": {"name": "r²SCAN", "program": "dft", "known_error": "On metals of V to Ni other than oxides and halides in our tests, it told rightly whether a magnet has a net moment or is an antiferromagnet in 82 of 96, made strong magnets' net moments 14% too large on average, and gave moments to 13 of 22 that have no magnetic order. Its competing phases and elements may have used any of our builds. Put on one zero, their energies agreed within 0.13 meV per atom in nine of ten, but about one magnetic run in fifty ended in another state."}, "notes": ["The moments are spins alone, and a site's is that within a sphere whose radius is about 0.4 of its atom's shortest bond.", "The values with spin–orbit coupling rest on a further run, with no atom moved and the spins started along c. All the others leave it out.", "Moments that are too large can reverse the polarisation's sign, as they do in iron.", "r²SCAN puts the magnetic metals Cr, Fe and Co too low in energy beside many of their compounds, so one that has been made can seem unstable, most of all where that element is among its competing phases.", "In our tests r²SCAN made most magnetic metals' net moments too large, a few by over half. A weak moment can be several times too large, and even a large one may not be real."], "caution": "Some of these results are doubtful; see the notes after them.", "structure": {"cell": {"a": 3.97, "c": 3.977}, "sites": [["Zr", "1a", 0, 0, 0], ["Fe", "1c", 0.5, 0.5, 0], ["Pt", "2e", 0, 0.5, 0.5]], "relaxed_in": "r²SCAN", "starting_structure": "a calculated one from the Alexandria database"}, "values": {"magnetic_order": "ferromagnetic", "kind_of_order_is_decided_in_this_method": true, "net_moment_μB_per_formula_unit": 2.06, "magnetisation_T": 0.38, "site_moments_μB": {"Zr": -0.36, "Fe": 2.72, "Pt": 0.05}, "spin_polarisation_at_fermi_level_percent": -54, "with_spin_orbit": {"sizes_of_spin_moments_μB": {"Zr": 0.35, "Fe": 2.72}, "net_spin_moment_μB_per_formula_unit": 2.09}, "without_it_on_the_same_k_points": {"sizes_of_spin_moments_μB": {"Zr": 0.36, "Fe": 2.72}, "net_spin_moment_μB_per_formula_unit": 2.06}, "list_of_orders": [{"order": "parallel spins", "energy_meV_per_magnetic_atom": 0}, {"order": "spins opposed in 1/6 of the Fe–Fe pairs at 3.97 Å", "energy_meV_per_magnetic_atom": 33}, {"order": "spins opposed in 1/3 of the Fe–Fe pairs at 3.97 Å", "energy_meV_per_magnetic_atom": 52}, {"order": "spins opposed in 2/3 of the Fe–Fe pairs at 3.97 Å", "energy_meV_per_magnetic_atom": 121}, {"order": "spins opposed in all of the Fe–Fe pairs at 3.97 Å", "energy_meV_per_magnetic_atom": 152}]}, "ground_state": {"method": "r²SCAN", "program": "dft", "energy_above_hull_meV_per_atom": 95}, "notes_on_the_results": {"notes": ["By their coarse meshes of k-points, the list's energies can be several meV off.", "The polarisation is averaged over about 0.1 eV, and is negative since it favours the minority spin.", "The opposed moments on Zr are too small to count in the order's name, and over 0.5 μB they would make it ferrimagnetic.", "This is the lowest state found from nine collinear starts. The list's distances and energies, per Fe, are from rougher runs with fewer k-points, on the structure relaxed from parallel spins. With the two compared states relaxed and with the full k-points, the best other state of short period (spins opposed in 1/3 of the pairs at 3.97 Å) lies 43 meV per Fe higher. An order that turns over less often, as with two layers up and two down, or unevenly, as with one spin in four, lies closer to parallel spins, at +28 meV per Fe with the full k-points, but isn't counted as the best other state. The list leaves out further states, from +132 up."]}}